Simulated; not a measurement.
{"formula": "MgPdTe", "space_group": "C2", "property": "relaxed structure and formation energy", "method": {"name": "r²SCAN", "program": "dft", "known_error": "On compounds other than oxides and halides in our tests, it missed measured formation enthalpies by 0.06 eV per atom and volumes by 1.6% on average. Its competing phases and elements may have used any of our builds. Put on one zero, their energies agreed within 0.13 meV per atom in nine of ten, but about one magnetic run in fifty ended in another state."}, "notes": ["The values with spin–orbit coupling rest on a further run, with no atom moved. All the others leave it out.", "The hull is built from a list of measured and predicted phases of these elements, in the same method. Most of those were relaxed by a learned potential and then loosely by DFT, which in a few left the potential's cell as it was.", "In our tests the cohesive energies of 22 transition metals missed by 0.4 eV per atom on average, and a compound carries its elements' errors in proportion.", "A label such as Mg1 counts that element's sites, in the structure's order.", "The formation energy is relative to hcp Mg, fcc Pd (ferromagnetic in r²SCAN, unlike the real metal; the moments lower that metal by about 10 meV per Pd atom) and trigonal Te."], "caution": "Some of these results are doubtful; see the notes after them.", "values": {"formation_energy_eV_per_atom": -0.7, "energy_above_hull_meV_per_atom": 83, "cohesive_energy_eV_per_atom": 3.39, "band_gap_eV": 0.21, "gap_is_direct": false, "least_direct_gap_eV": 0.49, "density_g_per_cm3": 6.72, "volume_Å3_per_atom": 21.27, "magnetic_order": "none", "formation_energy_with_spin_orbit_eV_per_atom": -0.69, "band_gap_with_spin_orbit_eV": 0.22, "least_direct_gap_with_spin_orbit_eV": 0.48, "dimensions_of_bonding": 3, "is_polar": true, "nearest_neighbours_Å": {"Mg–Pd": 2.68, "Pd–Te": 2.71}, "neighbours": {"Mg1": "6 Pd (2 at 2.68, 2 at 2.72 and 2 at 2.87 Å) and 6 Te (2 at 3.04, 2 at 3.47 and 2 at 3.51 Å)", "Mg2": "2 Pd at 2.81 Å and 6 Te (2 at 2.98, 2 at 3.03 and 2 at 3.11 Å) [MgTe₆ octahedron, angles 79 to 100°]", "Pd": "4 Mg at 2.68 to 2.87 Å, 4 Te (3 at 2.71 to 2.85 and 1 at 3.38 Å) and 3 Pd (2 at 3.00 and 1 at 3.05 Å)", "Te": "4 Pd (3 at 2.71 to 2.85 and 1 at 3.38 Å) and 6 Mg at 2.98 to 3.51 Å"}, "lowest_mixture_of_other_formulas": [{"formula": "MgTe", "space_group": "P6_3mc", "share_of_atoms": 0.533, "formation_energy_eV_per_atom": -1.061, "structure_is_from": "the Materials Project"}, {"formula": "MgPd5Te", "space_group": "P4/mmm", "share_of_atoms": 0.467, "formation_energy_eV_per_atom": -0.465, "structure_is_from": "OQMD"}], "energy_above_that_mixture_meV_per_atom": 83}, "structure": {"cell": {"a": 7.958, "b": 4.633, "c": 7.542, "beta": 113.41}, "sites": [["Mg", "2a", 0, 0, 0], ["Mg", "2b", 0, 0.4108, 0.5], ["Pd", "4c", 0.1315, 0.5246, 0.8982], ["Te", "4c", 0.2463, 0.9289, 0.7115]], "relaxed_in": "r²SCAN", "before_relaxation": {"source": "a calculated one from the Alexandria database", "space_group": "C2", "cell": {"a": 8.025, "b": 4.689, "c": 7.541, "beta": 113.46}, "sites": [["Mg", "2a", 0, 0, 0], ["Mg", "2b", 0, 0.4125, 0.5], ["Pd", "4c", 0.1311, 0.5233, 0.8971], ["Te", "4c", 0.2447, 0.9304, 0.7093]]}}, "notes_on_the_results": {"notes": ["DFT reaches this structure both by itself and after a learned potential has taken the relaxation's first steps. No distortion of lower symmetry was looked for, except any that an order of spins or orbitals brings, so the crystal may be unstable against one.", "With a gap as narrow as this crystal's, r²SCAN can put the wrong valley lowest, as it does in Ge.", "Through its 6 Te, Mg1 shares faces with 6 Pd, edges with 12 Mg, and corners with 6 Mg (Mg–Te–Mg 168 to 173°) and 6 Pd. Through its 6 Te, Mg2 shares faces with 2 Pd, edges with 12 Mg, and corners with 6 Mg (Mg–Te–Mg 168 to 173°) and 18 Pd. Through its 4 Te, Pd shares faces with 4 Mg, edges with 3 Pd, and corners with 12 Mg and 6 Pd (Pd–Te–Pd 95 to 112°).", "Another structure of this formula, one from OQMD in space group F-43m, lies 45 meV per atom below the crystal. That structure has a formation energy of −0.745 eV per atom and 21.5 Å³ per atom, and is listed with 3 atoms in its primitive cell. On its own mesh of k-points, that structure's gap is zero in r²SCAN.", "No moments survive from a start with parallel spins.", "The band gap is indirect, from a point near k = (0, 0.17, 0) to Γ. At their nearest, the two edges' k-points lie 0.24 Å⁻¹ apart. The least direct gap lies at Γ. Here k is in the reciprocal axes of the conventional cell.", "Without spin–orbit coupling, a narrow gap in r²SCAN of a compound of Sb, Te, Hg or Tl can be too wide as well as too narrow."]}, "run_times": {"relaxation_and_ground_state": ["The learned potential PET-MAD, first guess at the structure, which DFT may not use (6 atoms): 26 s on 4 vCPUs (Intel Xeon).", "r²SCAN single point, 8 runs (6 atoms): from 9 s (96 k-points) to 26 s (384 k-points) on 4 vCPUs (Intel Xeon), summing to 2.4 min.", "r²SCAN relaxation (6 atoms, 300 k-points, 10 steps): 37 s on 16 vCPUs (Intel Xeon).", "r²SCAN relaxation (6 atoms, 75 k-points, 5 steps): 13 s on 4 vCPUs (Intel Xeon).", "r²SCAN single point with band energies (6 atoms, 192 k-points, bands at 298 k-points): 19 s on 16 vCPUs (Intel Xeon).", "r²SCAN single point with band energies (6 atoms, 192 k-points, bands at 21 k-points): 14 s on 4 vCPUs (Intel Xeon).", "r²SCAN+SOC single point with band energies (6 atoms, 96 k-points, bands at 12 k-points): 12 s on 16 vCPUs (Intel Xeon).", "Together these used 31 vCPU-minutes."]}}